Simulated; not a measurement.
{"formula": "ZrNiRhCu", "space_group": "Pmmm", "property": "optical response and colour of a metal", "method": {"name": "r²SCAN", "program": "dft", "known_error": "In our tests on 21 metals, its reflectance near 633 nm missed the measured one by 4 percentage points in the median, but by 19 to 28 in copper, TiN and AuAl₂, and in an earlier test by 38 in VN."}, "notes": ["The spectrum is that of independent particles, without local fields or spin–orbit coupling. The free electrons' damping isn't calculated, but taken as 0.1 eV. The transitions between bands are smeared by 0.1 eV, and their lifetimes, which would smooth peaks and dips, are left out.", "A reflectance is a flat surface's at normal incidence, and the colour is that of its mirror reflection in daylight. They and ε are means over polarisations. The film is free-standing and has that mean ε, and the sunlight is AM1.5G. The sphere is far smaller than the wavelength, and a value for a range is a mean over photon energy.", "r²SCAN puts the filled d bands of Cu too high, so any transitions from them begin too low, in a true metal by some tenths of an eV.", "The lowest plasmon is taken as the first energy at which ε₁ rises through zero with an ε₂ under 2, or under 5 if that zero is sharp. The strongest peak of energy loss can lie far higher. Over 8 eV ε₁ often grazes zero, so the plasmon can be many eV wide, and another zero could have counted. Its energy hasn't been tested against measurement."], "values": {"unscreened_plasma_energy_of_free_electrons_eV": 2.76, "least_unscreened_plasma_energy_over_polarisations_eV": 2.62, "polarisation_of_plasmon_and_onset": "none, as they are those of the mean ε", "lowest_plasmon_eV": 14.52, "interband_onset_eV": null, "reflectance_percent": {"450 nm": 62, "550 nm": 64, "633 nm": 63, "650 nm": 63}, "permittivity_at_633_nm": {"ε1": 15, "ε2": 47}, "interband_ε2": {"0.5 eV": 8.8, "0.75 eV": 12, "1 eV": 17, "1.25 eV": 21, "1.5 eV": 32, "2 eV": 46, "3 eV": 25, "5 eV": 8.5}, "colour_CIELAB": {"L*": 84, "a*": -1, "b*": 1, "C*": 1}, "sunlight_absorbed_by_an_opaque_piece_percent": 41, "daylight_through_a_10_nm_film_percent": 9, "width_of_hyperbolic_range_eV": 0.0, "absorption_of_a_small_sphere_in_water_um2_per_um3": {"400 to 700 nm": 7.8, "700 to 1350 nm": 1.7}, "mean_interband_ε2_from_800_to_2500_nm": 18}, "structure": {"cell": {"a": 3.615, "b": 3.892, "c": 3.984}, "sites": [["Zr", "1a", 0, 0, 0], ["Ni", "1d", 0.5, 0, 0.5], ["Rh", "1f", 0.5, 0.5, 0], ["Cu", "1g", 0, 0.5, 0.5]], "relaxed_in": "r²SCAN", "starting_structure": "a calculated one from the Alexandria database"}, "ground_state": {"method": "r²SCAN", "program": "dft", "energy_above_hull_meV_per_atom": 19, "magnetic_order": "none"}, "notes_on_the_results": {"notes": ["The free electrons' plasma energy is 2.76 eV (2.6 along a, 2.9 along b and 2.8 along c). The mean ε₁ first rises through zero at 0.45 eV, but with an ε₂ of 17 that is too damped to count as a plasmon. The lowest zero that is sharp, or has little loss, is the plasmon at 14.52 eV.", "Up to 8 eV, the mean ε₂ of the transitions between bands has a local peak of 49 at 1.9 eV. It is already over 1 at 0.3 eV, the lowest energy that is looked at, so no onset is given. A clear window, in which it stays under 1 just above the plasmon, is looked for only where the plasmon lies under 5 eV.", "At 633 nm, depending on the polarisation, it reflects 65% along a, 63% along b and 62% along c, a contrast of 3 points.", "The absorption of a small sphere of it in water has no strong, clear peak between 0.5 and 5 eV, but rises to 64 μm² per μm³ by 5 eV. The sphere's plasmon needs ε₁ near −3.5 and a small ε₂.", "From 2.19 eV to 2.55 eV, ε₁ is negative for one polarisation and positive for another. But to count as hyperbolic it has to be larger in size than ε₂ in both, and no such range is 0.05 eV wide. Within that stretch it comes nearest at 2.36 eV, where ε is 8.6 + 44i along a, 2.4 + 43i along b and −6.6 + 34i along c."]}, "run_times": {"this_property": ["r²SCAN single point with independent-particle optics (4 atoms, 1,024 k-points, 70 bands, k·p interpolation between the k-points): 74 s on 4 vCPUs (AMD EPYC)."]}}